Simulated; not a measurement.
{"formula": "Cu2ZnSnS4", "space_group": "I-4", "property": "point defect", "of": {"defect": "Zn on Cu's site", "site": ["Cu", "2c", 0, 0.5, 0.25]}, "method": {"name": "HSE06 supercell at one k-point, with the atoms held where r²SCAN left them after a search in PBEsol, and corrected for its size", "program": "VASP 6.6.1, with our DFT code for the band gap and the permittivities, and pydefect 0.10.1 for the correction", "known_error": "This sort of defect wasn't checked systematically, but donors' levels deeper than 0.1 eV were 0.3 eV from measured ones on average, and anion vacancies' 0.5 eV."}, "notes": ["Charges from +1 to −1 were calculated, in a supercell of 48 atoms whose images lie 10.1 Å apart. There, at one mean-value k-point, away from Γ, VASP relaxed eight defect structures with PBEsol, and then, with r²SCAN, the best at each charge that the defect held. A relaxation stops, often at its first step in the second functional, once it is predicted to gain under 4 meV more in the first or 8 meV in the second, and that gain is counted. One that runs out of steps may have up to 50 meV left. The size correction (after Kumagai and Oba) uses a static permittivity of 10.8 to 11.3 by axis, from our DFT code's perturbation theory with r²SCAN. That functional gives this crystal a direct gap of only 0.48 eV, so the permittivity is a rough one, from a coarse k-mesh that avoids the points of high symmetry. Of two sites it is on the one that is lowest at a charge of +1, by 0.00 eV in PBEsol. Its other charges were started only there, and on another site its levels may differ.", "A DX centre isn't ruled out, since the search has missed that deep state of charge −1 in other such donors. Only the nearest neighbours are listed, so longer bonds may be left out.", "A shallow level's depth isn't the hybrid's own, since the model takes its mass and permittivity from the study in r²SCAN.", "The remaining notes are on the crystal's structure and ground state.", "r²SCAN puts Cu's and Ag's filled d levels too high, so such a compound's gap is typically 0.6 to 1.1 eV too narrow, and can close."], "caution": "Some of these results are doubtful; see the notes after them.", "structure": {"cell": {"a": 5.414, "c": 10.823}, "sites": [["Cu", "2a", 0, 0, 0], ["Cu", "2c", 0, 0.5, 0.25], ["Zn", "2b", 0, 0, 0.5], ["Sn", "2d", 0, 0.5, 0.75], ["S", "8g", 0.2422, 0.2642, 0.3791]], "relaxed_in": "r²SCAN", "starting_structure": "a measured one from the Crystallography Open Database"}, "values": {"host_band_gap_eV": 1.31, "stable_charges": [1, 0], "transition_levels": [{"charges": "+1/0", "above_valence_band_eV": 1.29, "below_conduction_band_eV": 0.02, "kind": "shallow donor"}]}, "ground_state": {"method": "r²SCAN", "program": "our DFT code", "energy_above_hull_meV_per_atom": 2, "magnetic_order": "none"}, "notes_on_the_results": {"notes": ["VASP then ran HSE06 on two of the defect's structures and on the perfect cell, with the atoms held. Those are the states that were stable in r²SCAN or might become so, and the hybrid hasn't tested any other charge. The valence-band top is the perfect cell's highest level, moved by r²SCAN's step from its k-point to the true top, and the gap of 1.3 eV is HSE06's by our DFT code. These values leave out spin–orbit coupling, which hardly changes the ground state's gap.", "As the Fermi level rises through the gap, the defect's charge goes from +1 to 0. (+1/0) is shallow: no deeper state of its electron was found, and a hydrogen-like model with a calculated band mass of 0.15 free-electron masses binds it by roughly 0.017 eV. No negative state was found to be stable in the gap.", "Counting from the valence-band top, the study from r²SCAN's energies, in the same gap, has (+1/0) shallow, about 0.017 eV from the conduction-band bottom by a hydrogen-like model.", "At a charge of +1, it has 4 S at 2.34 Å, where Cu had 4 S at 2.30 Å.", "In HSE06 some of the charge is in a band at a charge of 0, so that state is left out.", "These further numbers aren't settled. A state at a charge of 0 isn't counted, since some of the charge is in a band. If it is counted, then by HSE06's own states, at +1 and 0, (+1/0) lies 0.41 eV inside the conduction band. The energy of so spread an electron depends on the cell. At its one k-point, the perfect crystal's lowest empty level lies 0.72 eV above the conduction-band bottom, and the electron gains up to 0.14 eV by exchange with itself."]}, "run_times": {"this_property": ["Our DFT code, HSE06 single point with band energies (8 atoms, 5×5×5 k-mesh, bands at 1 k-point): 61 s on 16 vCPUs (AMD EPYC).", "Our DFT code, r²SCAN single point with band energies (8 atoms, 128 k-points, bands at 4 k-points): 10 s on 4 vCPUs (AMD EPYC).", "Our DFT code, r²SCAN DFPT permittivity and Born charges with their ground state (8 atoms, 4×4×4 k-mesh): 4.4 min on 4 vCPUs (AMD EPYC).", "Our DFT code, r²SCAN DFPT Γ-point phonons with their ground state (8 atoms, 4×4×4 k-mesh): 4.3 min on 16 vCPUs (AMD EPYC).", "pydefect, finite-size charge corrections, 8 runs: 2 to 3 s each on 4 vCPUs, summing to 22 s.", "Its runs, timed or not, include those on the perfect crystal, and the semilocal search for the defect's structures."]}}